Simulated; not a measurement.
{"fragment": "CHOH", "formula": "CH2O", "covered_by": "O*, 4 in the cell, or 3.9 a nm²", "face": "Ru(0001)", "about": "Part of a network of reactions for the thermal atomic layer deposition of Ru on itself. The slab was cut from the crystal at rev-vdW-DF2's lattice (a = 2.711, c = 4.276 Å), and is 6.4 Å thick, with its lowest 50% of atoms held. In rev-vdW-DF2's tests of this slab with Cl, CO and an adatom, a finer k-mesh than the energies' moved an energy of adsorption by up to 0.01 eV (0.5%), a wider cell (where the site was the same) by 0.01 eV (0.6%), and more held layers by 0.07 eV (3.3%), where the percentages are of those energies' mean size.", "method": "Plane-wave PAW DFT in our DFT code. rev-vdW-DF2 made the structures and vibrations, from starts that learned potentials proposed, and r²SCAN+rVV10, optB88-vdW and RPBE are single points on those structures. optB88-vdW is close kin to rev-vdW-DF2, so their agreement shows little. RPBE has no dispersion, so it binds large fragments too weakly, to the slab and to each other. A star marks what is adsorbed. Energies are electronic, with no zero-point energy unless they say so. PET-MAD ran with D3 dispersion. The slab is Ru64, with its lowest 32 atoms held, in a cell of 1.02 nm² by 22.5 Å, with a dipole correction. Its k-mesh is 2×2 shifted for structures and 3×3 shifted for energies, which are extrapolated from a Gaussian smearing of 0.2 eV. Each energy had a search for lower electronic states. rev-vdW-DF2's also tested for a magnet, and the other methods have spin only where it found one. In a bond or a structure the slab's atoms are marked (s) and the layer's (l), and z is from the slab's highest atom under the layer alone. Atoms count as bonded within 1.22 times the sum of their covalent radii plus 0.1 Å, and hollows of different stacking aren't told apart. Wavenumbers are with the slab held still, so by the reduced mass the stretch of a bond to one of its atoms is too low, by up to about half where that atom is much the lighter. The layer is held still too, so the stretch of a heavy atom's bond to one of its light atoms can be several times too low. The layer's copies are spectators, and whatever the equation names is added to them. Every structure has that same count, which stay whole on the slab but are arranged anew, and its energy is taken against the layer alone, as its own search arranged it, which needn't be the lowest way. What is added can squeeze the spectators into the rest of a small cell, which can cost more than on a wide face at this coverage. Only a metal atom that is added, bare or in a complex, may bond to spectators, and not if one of its ligands is their like. Any other bond to one counts as another species, and so as another step. Whether such a layer would form, or last at a process's temperature, isn't tested here.", "the_layer_alone_in_rev-vdW-DF2": {"copies_by_their_bonds": {"O to 3 Ru": 4}}, "known_errors": ["Against 9 binding energies of H, O and small molecules on Ru, Rh and Ir, derived from measurements, the mean absolute error was 0.33 eV (29% of the mean size) in rev-vdW-DF2, 0.49 (43%) in r²SCAN+rVV10, 0.33 (29%) in optB88-vdW and 0.29 (25%) in RPBE. In rev-vdW-DF2, all of them were too strong. RPBE's error is mostly that of NH₃ and two alkanes, which it binds too weakly or not at all. In rev-vdW-DF2, 7 differences between them of over 0.2 eV (0.61 on average) were 25% off, and 100% had the right sign. So rev-vdW-DF2 missed our pass mark (0.2 eV and 25%, with differences under 50% off and 85% right in sign). Trends between faces are barely tested. No measured case had a halogen, a precursor or a large ligand, or was on Mo or a compound.", "That check is of clean faces. Among spectators only two values were checked, water's binding among O on Ru and CO's barrier to burning among O on Rh (with 0.44 of a layer, against the measured 0.5), and the mean absolute error was 0.18 eV (20% of the mean size) in rev-vdW-DF2, 0.33 (37%) in r²SCAN+rVV10, 0.18 (21%) in optB88-vdW and 0.27 (30%) in RPBE. These are too few for a pass.", "A lower arrangement may exist. A fragment that is no step's reactant has seldom had such a start.", "Of 161 random states and tops on covered faces, a search twice as long from another seed found one lower by over 0.1 eV for 29 (18%), by 1.12 eV at most, and only a higher one for 25. It found one for 1 of the 2 that had none.", "In 14 random cases with no spin in the narrower cells, VASP's r²SCAN+rVV10 gave the saddles' heights over their two ends within 0.008 eV of this program's on average (1.0% of their mean size), and 0.04 eV at worst."], "search": "The learned potential PET-MAD relaxed 56 starts, and then 32 changes to the lowest. Some were set aside, as it broke up (1 start). Another learned potential relaxed the lowest again. DFT relaxed 5 of the proposed structures.", "reaction": "CH4(g) + H2O(g) → CHOH* + 2 H2(g)", "its_energy_eV": {"covered": {"rev-vdW-DF2": 1.12, "r²SCAN+rVV10": 1.18, "optB88-vdW": 1.15, "RPBE": 2.01, "range": "0.89 eV, 65% of their mean size (0.06 eV without RPBE)", "signs": "agree"}, "clean": {"rev-vdW-DF2": 1.15, "r²SCAN+rVV10": 1.19, "optB88-vdW": 1.17, "RPBE": 1.98}}, "rise_from_the_clean_face_eV": {"rev-vdW-DF2": -0.02, "r²SCAN+rVV10": -0.02, "optB88-vdW": -0.02, "RPBE": 0.03, "range": "0.05 eV, of values near zero (0.00 eV without RPBE)", "signs": "too near zero to tell"}, "in_rev-vdW-DF2": {"bonded": "C to 2 Ru; O to 1 Ru", "bonded_on_the_clean_face": "C to 2 Ru; O to 1 Ru", "bonds_to_the_slab_Å": {"C1–Ru(s)": [2.05, 2.06], "O3–Ru(s)": [2.23]}, "own_bonds_Å": {"C1–H2": 1.1, "C1–O3": 1.46, "O3–H4": 0.98}, "bader_charge_e": -0.28, "bader_charges_e": {"C1": 0.1, "H2": 0.06, "O3": -1.02, "H4": 0.58}, "work_function_eV": {"the_layer_alone": 5.46, "with_it": 5.02}, "wavenumbers_cm-1": "187 195 338 448 551 572 712 824 1106 1227 2962 3518", "to_the_nearest_spectators_Å": ["C1–O(l) 2.87", "C1–O(l) 2.90", "O3–O(l) 3.94"], "structure_Å": "C1 0.00 0.00 1.63; H2 0.02 -0.65 2.52; O3 -0.01 1.40 2.04; H4 0.84 1.60 2.50; Ru(s) -1.31 -0.29 0.08; Ru(s) 1.30 -0.30 0.06; Ru(s) -0.01 2.10 -0.07; O(l) 2.77 0.59 1.19; O(l) -2.80 0.59 1.17; O(l) 0.00 5.23 1.13"}, "doubts": ["Some of these results are doubtful; see the notes after them."], "notes_on_the_results": {"doubts": ["In rev-vdW-DF2 1 of 4 starts of CHOH* on the clean face didn't stay as they were. The lowest of those became COH* + H*, 0.90 eV below the given state, which may be short-lived."]}, "run_times": ["a search for a fragment's layers with the learned potential PET-MAD (82 atoms): 707 s on 16 vCPUs (AMD EPYC).", "anneals by molecular dynamics, and relaxations with a learned potential, and not DFT (68 atoms): 100 s on one shared H100.", "relaxations with a learned potential, and not DFT, 2 runs (68 to 72 atoms): 1 s each on one shared H100.", "rev-vdW-DF2 relaxation of a slab in our DFT code, 9 runs (68 to 72 atoms): 27 to 133 s each on 16 vCPUs (AMD EPYC, Intel Xeon).", "rev-vdW-DF2 single point on a slab in our DFT code, with a search for lower electronic states, 4 runs (68 to 72 atoms): 15 to 327 s each on 16 vCPUs (AMD EPYC).", "a search for a fragment's poses with the learned potential PET-MAD (68 atoms): 105 s on 16 vCPUs (AMD EPYC).", "a search for a fragment's poses among spectators with the learned potential PET-MAD (72 atoms): 132 s on 16 vCPUs (Intel Xeon).", "r²SCAN+rVV10 single point on a slab in our DFT code, with a search for lower electronic states, 2 runs (68 to 72 atoms): 116 to 281 s each on 16 vCPUs (AMD EPYC, Intel Xeon).", "optB88-vdW single point on a slab in our DFT code, with a search for lower electronic states, 2 runs (68 to 72 atoms): 42 to 69 s each on 16 vCPUs (AMD EPYC, Intel Xeon).", "RPBE single point on a slab in our DFT code, with a search for lower electronic states, 2 runs (68 to 72 atoms): 25 to 130 s each on 16 vCPUs (AMD EPYC, Intel Xeon).", "rev-vdW-DF2 force constants of an adsorbate by finite differences in our DFT code (72 atoms): 605 s on 16 vCPUs (Intel Xeon)."]}